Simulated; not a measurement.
{"formula": "Zr6IrSb2", "space_group": "P-62m", "property": "relaxed structure and formation energy", "method": {"name": "r²SCAN", "program": "dft", "known_error": "On compounds other than oxides and halides in our tests, it missed measured formation enthalpies by 0.06 eV per atom and volumes by 1.6% on average. Its competing phases and elements may have used any of our builds. Put on one zero, their energies agreed within 0.13 meV per atom in nine of ten, but about one magnetic run in fifty ended in another state."}, "notes": ["A learned potential took the relaxation's first steps, and DFT finished it. No distortion of lower symmetry was looked for, except any that an order of spins or orbitals brings, so the crystal may be unstable against one.", "The values with spin–orbit coupling rest on a further run, with no atom moved. All the others leave it out.", "The hull is built from a list of measured and predicted phases of these elements, in the same method. Most of those were relaxed by a learned potential and then loosely by DFT, which in a few left the potential's cell as it was.", "In our tests the cohesive energies of 22 transition metals missed by 0.4 eV per atom on average, and a compound carries its elements' errors in proportion.", "The states at the Fermi level are averaged over about 0.1 eV.", "A label such as Zr1 counts that element's sites, in the structure's order.", "The formation energy is relative to ω-Zr (lower in r²SCAN than its usual form), fcc Ir and rhombohedral Sb.", "Our list of phases has no other structure of this formula, so none was compared."], "values": {"formation_energy_eV_per_atom": -0.786, "energy_above_hull_meV_per_atom": 0, "cohesive_energy_eV_per_atom": 5.94, "band_gap_eV": 0.0, "states_at_fermi_level_per_eV_per_atom": 0.62, "unenhanced_sommerfeld_coefficient_mJ_per_K2_per_mol_of_atoms": 1.46, "density_g_per_cm3": 8.3, "volume_Å3_per_atom": 21.85, "magnetic_order": "none", "formation_energy_with_spin_orbit_eV_per_atom": -0.788, "band_gap_with_spin_orbit_eV": 0.0, "states_at_fermi_level_with_spin_orbit_per_eV_per_atom": 0.62, "dimensions_of_bonding": 3, "is_polar": false, "nearest_neighbours_Å": {"Zr–Ir": 2.68, "Zr–Sb": 3.01}, "neighbours": {"Zr1": "4 Sb at 3.01 Å, 1 Ir at 3.19 Å and 8 Zr (2 at 3.28, 4 at 3.34 and 2 at 3.67 Å)", "Zr2": "2 Ir at 2.68 Å (86° apart), 2 Sb at 3.01 Å and 10 Zr at 3.28 to 3.67 Å", "Ir": "9 Zr (6 at 2.68 and 3 at 3.19 Å)", "Sb": "9 Zr at 3.01 Å"}, "shortest_distances_of_other_pairs_Å": {"Ir–Ir": 3.67, "Sb–Sb": 3.67}, "lowest_mixture_of_other_formulas": [{"formula": "Zr2Sb", "space_group": "I4/mmm", "share_of_atoms": 0.667, "formation_energy_eV_per_atom": -0.745, "structure_is_from": "the Materials Project"}, {"formula": "Zr2Ir", "space_group": "Pnma", "share_of_atoms": 0.333, "formation_energy_eV_per_atom": -0.765, "structure_is_from": "Alexandria"}], "energy_above_that_mixture_meV_per_atom": -35}, "structure": {"cell": {"a": 7.871, "c": 3.666}, "sites": [["Zr", "3f", 0.4052, 0, 0], ["Zr", "3g", 0.751, 0, 0.5], ["Ir", "1a", 0, 0, 0], ["Sb", "2d", "1/3", "2/3", 0.5]], "relaxed_in": "r²SCAN", "before_relaxation": {"source": "a calculated one from the Open Quantum Materials Database", "space_group": "P-62m", "cell": {"a": 7.888, "c": 3.668}, "sites": [["Zr", "3f", 0.4037, 0, 0], ["Zr", "3g", 0.7499, 0, 0.5], ["Ir", "1a", 0, 0, 0], ["Sb", "2d", "1/3", "2/3", 0.5]]}}, "notes_on_the_results": {"notes": ["The relaxed crystal is itself among the listed phases, one built by analogy with a form of Zr₆CoSb₂.", "No lower state came from starting with parallel spins."]}, "run_times": {"relaxation_and_ground_state": ["The learned potential PET-MAD, first guess at the structure, which DFT may not use (9 atoms): 12 s on 4 vCPUs (AMD EPYC).", "r²SCAN single point, 5 runs (9 atoms): from 11 s (54 k-points, spin-polarised) to 22 s (686 k-points) on 4 vCPUs (AMD EPYC), summing to 83 s.", "r²SCAN relaxation (9 atoms, 250 k-points, 6 steps): 27 s on 4 vCPUs (AMD EPYC).", "r²SCAN single point with band energies (9 atoms, 275 k-points, bands at 132 k-points): 11 s on 16 vCPUs (AMD EPYC).", "r²SCAN single point with density of states (9 atoms, 128 k-points, 1,024-point k-mesh for the density of states): 19 s on 4 vCPUs (AMD EPYC).", "r²SCAN+SOC single point with density of states (9 atoms, 128 k-points, 1,024-point k-mesh for the density of states): 26 s on 16 vCPUs (AMD EPYC).", "Together these used 19 vCPU-minutes."]}}